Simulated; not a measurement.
{"formula": "CaYRu2In4", "space_group": "Amm2", "property": "Mössbauer parameters", "of": {"nucleus": "99Ru"}, "method": {"name": "r²SCAN", "program": "dft", "known_error": "In our tests its isomer shifts missed 11 measured ones by 0.06 mm/s on average, of a range of 1.9."}, "notes": ["The parameters are for atoms at rest. Velocities are for the γ ray of 89.4 keV. The coupling is eQVzz, for the excited level's tabulated quadrupole moment Q of +231 mb (Stone, IAEA, INDC(NDS)-0833, 2021). A site's number counts its element's sites in the structure's order.", "The hyperfine field rests on the calculated magnetic order, leaves out its orbital and dipolar parts, which can be as large, and isn't given as a value. In our tests on two oxides, with parallel spins, it was 0.9 and 2.9 times the measured one.", "The isomer shift is against Ru metal, from the density at the nucleus by a straight line that is fitted to the measured shifts of 11 sites. Four of those are complex ions, which we calculated in salts of our own choice. We haven't compared this nucleus's calculated couplings with measured ones.", "Spin–orbit coupling is left out, which can move the gradients at and beside In. In our tests it moved some heavy elements' by next to nothing, and Bi's in Bi₂Se₃ by over half.", "The gradients are those of the magnetic state, whose order, uneven filling of the orbitals or slight distortion can give a site a gradient or an asymmetry that the structure's symmetry forbids."], "caution": "The crystal's structure or ground state is in some doubt; see the notes after the results.", "values": {"sites": {"Ru1": {"isomer_shift_mm_per_s": -0.46, "quadrupole_coupling_mm_per_s": -0.56, "Vzz_1e21_V_per_m2": -7.22, "asymmetry": 0.76, "Vzz_axis": "along a", "contact_hyperfine_field_T": null}, "Ru2": {"isomer_shift_mm_per_s": -0.36, "quadrupole_coupling_mm_per_s": -0.61, "Vzz_1e21_V_per_m2": -7.89, "asymmetry": 0.02, "Vzz_axis": "along a", "contact_hyperfine_field_T": null}}, "mean_isomer_shift_mm_per_s": -0.41}, "structure": {"cell": {"a": 8.588, "b": 3.94, "c": 10.377}, "sites": [["Ca", "2a", 0, 0, 0], ["Y", "2b", 0.5, 0, 0.1317], ["Ru", "2a", 0, 0, 0.28], ["Ru", "2b", 0.5, 0, 0.8409], ["In", "4c", 0.2052, 0, 0.7088], ["In", "4c", 0.2932, 0, 0.4157]], "relaxed_in": "r²SCAN", "starting_structure": "a calculated one from the Open Quantum Materials Database"}, "ground_state": {"method": "r²SCAN", "program": "dft", "energy_above_hull_meV_per_atom": 101, "magnetic_order": "ferromagnetic", "kind_of_order_is_decided_in_this_method": false}, "notes_on_the_results": {"notes": ["At Ru1 the calculation gives a contact hyperfine field of +3.2 T, counted as positive along the crystal's net spin moment.", "At Ru2 the calculation gives a contact hyperfine field of −2.9 T, counted as positive along the crystal's net spin moment.", "By Löwdin's projections, Ru1's d orbitals hold 7.67 electrons, and dxy + dx²−y² − (dxz + dyz)/2 − dz² is +0.07, with z along the axis of Vzz; Ru2's d orbitals hold 7.66 electrons, and dxy + dx²−y² − (dxz + dyz)/2 − dz² is +0.03, with z along the axis of Vzz. These counts move charge from anions to cations, so they compare only between sites with like neighbours, and to about 0.03 electron. A positive imbalance makes Vzz more positive, but uneven p orbitals, which aren't counted, often outweigh it.", "The remaining notes are on the crystal's structure and ground state.", "The magnetic order is undecided, since the lowest states are too close to rank with confidence. DFT often gives a metal weak moments that the real one lacks, so this one's may not be real.", "The ground state leaves out spin–orbit coupling, which is strong on Ru, and can change or remove the moments, and with them the order and any gap."]}, "run_times": {"this_property": ["r²SCAN single point with electric field gradients, 2 runs (8 atoms, spin-polarised): 71 s (1,024 k-points) and 1.9 min (2,304 k-points) on 16 vCPUs (AMD EPYC).", "r²SCAN single point (8 atoms, 576 k-points, spin-polarised): 61 s on 16 vCPUs (Intel Xeon).", "Together these used 65 vCPU-minutes."]}}